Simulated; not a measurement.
{"series": "Gases splitting across Al–O in amorphous Al₂O₃", "what_changes": "the gas", "about": "These values are gathered from the members' own records, and the series may have further members that aren't given here. A pair of members is compared in the methods that have both. The methods disagree on it if two put it in opposite orders, each by more than any stated margin, and it's otherwise too close to tell if one is within that margin. Signs are counted likewise. A percentage is null where the mean size is within the margin. Agreement between methods doesn't show that they're right.", "quantities": [{"quantity": "the lowest top over the free gas, in eV", "methods_and_checks": ["Plane-wave PAW DFT in VASP 6.6.1, at Γ, in periodic amorphous cells with no surface, which a learned potential quenched or annealed and DFT relaxed. The learned potential PET-MAD searched the bonds, and r²SCAN+rVV10 repeated a few. The other methods are single points at its structures. A molecule H–Y splits across a bond M–X, to give M–Y and X–H. It reacts, with no second one to help it, and energies have no zero-point term. A top is a path's highest saddle, and its barrier counts from the lowest minimum found before it, inside the film. A lowest value is among the few bonds that DFT repeated, and a typical one is a mean over about three near the potential's median. Energies over the free gas include the strain of making room in a cell of fixed volume, which a surface would spare, and which can outweigh the bonds' own energies in a dense film or for a large molecule. At a metal, Y usually ends among several cations, of which M is only one and needn't be the nearest, so a film's different bonds can give much the same products. In a silicate X may have no second Si, so that the reaction there cuts no bridge between two Si. These reactions missed our thin check against measurements: the lowest energies of reaction were about 1.1 eV (530%) too low, the measured ones lay between our lowest and typical ones, and one of three orders was wrong. In small molecules all four functionals put such tops about 0.2 eV (15%) under CCSD(T)'s, so their agreement doesn't bound the error. A typical value is also unsure by about 0.2 eV (11 to 27%), from the choice of bonds. In films with a metal, a harder search moved values by up to 0.4 eV (about half their size), and a large molecule's typical ones by far more."], "members": [{"member": "H₂", "note": "With the gas taken from the path's start, the film relaxes to a form 0.32 eV over its first, so energies over the bare film may be too high by as much, and the barrier off by as much.", "r²SCAN+rVV10": 0.54, "r²SCAN": 0.66, "rev-vdW-DF2": 0.59, "PBE0-D3(BJ)": 0.46}, {"member": "NH₃", "note": "Of the 6 bonds studied, the molecule splits at another bond first at 1. With the gas taken from the path's start, the film relaxes to a form 0.32 eV over its first, so energies over the bare film may be too high by as much, and the barrier off by as much.", "r²SCAN+rVV10": 0.34, "r²SCAN": 0.68, "rev-vdW-DF2": 0.46, "PBE0-D3(BJ)": 0.27}, {"member": "H₂O", "note": "With the gas taken from the path's start, the film relaxes to a form 0.32 eV over its first, so energies over the bare film may be too high by as much, and the barrier off by as much.", "r²SCAN+rVV10": -0.94, "r²SCAN": -0.67, "rev-vdW-DF2": -0.78, "PBE0-D3(BJ)": -0.88}, {"member": "CH₃OH", "note": "Of the 6 bonds studied, the molecule splits at another bond first at 1 and falls apart with no barrier once it's put there at 1. The lowest start with no barrier lies about 1.2 eV over the free gas, in r²SCAN+rVV10. By the potential, the molecule splits at another bond first at 5 of 24 random bonds, so it may have easier ways to react. M and X stay bonded. The path's own end is only 0.01 eV under its top, so the way on to the products' lowest form may pass higher.", "r²SCAN+rVV10": 1.09, "r²SCAN": 1.59, "rev-vdW-DF2": 1.4, "PBE0-D3(BJ)": 1.03}, {"member": "HF", "note": "Of the 6 bonds studied, the molecule splits at another bond first at 2 and falls apart with no barrier once it's put there at 2. The lowest start with no barrier lies about 0.6 eV over the free gas, in r²SCAN+rVV10. By the potential, the molecule splits at another bond first at 6 of 24 random bonds, so it may have easier ways to react.", "r²SCAN+rVV10": -0.57, "r²SCAN": -0.38, "rev-vdW-DF2": -0.41, "PBE0-D3(BJ)": -0.42}, {"member": "H₂S", "note": "Of the 5 bonds studied, the molecule falls apart with no barrier once it's put there at 1. The lowest start with no barrier lies about 5.5 eV over the free gas, in r²SCAN+rVV10. M and X stay bonded. The path's own end is only 0.19 eV under its top, so the way on to the products' lowest form may pass higher.", "r²SCAN+rVV10": 0.79, "r²SCAN": 1.21, "rev-vdW-DF2": 0.96, "PBE0-D3(BJ)": 0.56}, {"member": "HCl", "note": "Of the 6 bonds studied, the molecule falls apart with no barrier once it's put there at 5 and splits at another bond first at 1. The lowest start with no barrier lies about 0.4 eV over the free gas, in r²SCAN+rVV10. By the potential, the molecule splits at another bond first at 4 of 24 random bonds, so it may have easier ways to react."}, {"member": "HBr", "note": "Of the 6 bonds studied, the molecule falls apart with no barrier once it's put there at 5. The lowest start with no barrier lies about 0.9 eV over the free gas, in r²SCAN+rVV10."}], "agreement": {"margin": 0.1, "all methods": {"on_each_member's_sign": {"agree": 6, "disagree": 0}, "on_each_pair's_order": {"agree": 13, "disagree": 0, "too_close_to_tell": 2}}, "r²SCAN against r²SCAN+rVV10": {"on_each_member's_sign": {"agree": 6, "disagree": 0}, "on_each_pair's_order": {"agree": 14, "disagree": 0, "too_close_to_tell": 1}, "mean_difference": 0.307, "mean_absolute_difference_as_percent_of_the_mean_size": 43.1, "mean_absolute_difference_in_changes_between_members_as_percent_of_their_mean_size": 18.4}, "rev-vdW-DF2 against r²SCAN+rVV10": {"on_each_member's_sign": {"agree": 6, "disagree": 0}, "on_each_pair's_order": {"agree": 15, "disagree": 0}, "mean_difference": 0.162, "mean_absolute_difference_as_percent_of_the_mean_size": 22.7, "mean_absolute_difference_in_changes_between_members_as_percent_of_their_mean_size": 10.0}, "PBE0-D3(BJ) against r²SCAN+rVV10": {"on_each_member's_sign": {"agree": 6, "disagree": 0}, "on_each_pair's_order": {"agree": 14, "disagree": 0, "too_close_to_tell": 1}, "mean_difference": -0.0383, "mean_absolute_difference_as_percent_of_the_mean_size": 15.2, "mean_absolute_difference_in_changes_between_members_as_percent_of_their_mean_size": 16.1}}}, {"quantity": "the barrier at the bond with the lowest top, in eV", "methods_and_checks": ["Plane-wave PAW DFT in VASP 6.6.1, at Γ, in periodic amorphous cells with no surface, which a learned potential quenched or annealed and DFT relaxed. The learned potential PET-MAD searched the bonds, and r²SCAN+rVV10 repeated a few. The other methods are single points at its structures. A molecule H–Y splits across a bond M–X, to give M–Y and X–H. It reacts, with no second one to help it, and energies have no zero-point term. A top is a path's highest saddle, and its barrier counts from the lowest minimum found before it, inside the film. A lowest value is among the few bonds that DFT repeated, and a typical one is a mean over about three near the potential's median. Energies over the free gas include the strain of making room in a cell of fixed volume, which a surface would spare, and which can outweigh the bonds' own energies in a dense film or for a large molecule. At a metal, Y usually ends among several cations, of which M is only one and needn't be the nearest, so a film's different bonds can give much the same products. In a silicate X may have no second Si, so that the reaction there cuts no bridge between two Si. These reactions missed our thin check against measurements: the lowest energies of reaction were about 1.1 eV (530%) too low, the measured ones lay between our lowest and typical ones, and one of three orders was wrong. In small molecules all four functionals put such tops about 0.2 eV (15%) under CCSD(T)'s, so their agreement doesn't bound the error. A typical value is also unsure by about 0.2 eV (11 to 27%), from the choice of bonds. In films with a metal, a harder search moved values by up to 0.4 eV (about half their size), and a large molecule's typical ones by far more."], "members": [{"member": "H₂", "note": "With the gas taken from the path's start, the film relaxes to a form 0.32 eV over its first, so energies over the bare film may be too high by as much, and the barrier off by as much.", "r²SCAN+rVV10": 0.29, "r²SCAN": 0.29, "rev-vdW-DF2": 0.28, "PBE0-D3(BJ)": 0.3}, {"member": "NH₃", "note": "Of the 6 bonds studied, the molecule splits at another bond first at 1. With the gas taken from the path's start, the film relaxes to a form 0.32 eV over its first, so energies over the bare film may be too high by as much, and the barrier off by as much.", "r²SCAN+rVV10": 0.8, "r²SCAN": 0.82, "rev-vdW-DF2": 0.75, "PBE0-D3(BJ)": 0.82}, {"member": "H₂O", "note": "With the gas taken from the path's start, the film relaxes to a form 0.32 eV over its first, so energies over the bare film may be too high by as much, and the barrier off by as much.", "r²SCAN+rVV10": 0.28, "r²SCAN": 0.3, "rev-vdW-DF2": 0.19, "PBE0-D3(BJ)": 0.31}, {"member": "CH₃OH", "note": "Of the 6 bonds studied, the molecule splits at another bond first at 1 and falls apart with no barrier once it's put there at 1. By the potential, the molecule splits at another bond first at 5 of 24 random bonds, so it may have easier ways to react. M and X stay bonded. The path's own end is only 0.01 eV under its top, so the way on to the products' lowest form may pass higher.", "r²SCAN+rVV10": 0.05, "r²SCAN": 0.04, "rev-vdW-DF2": 0.03, "PBE0-D3(BJ)": 0.06}, {"member": "HF", "note": "Of the 6 bonds studied, the molecule splits at another bond first at 2 and falls apart with no barrier once it's put there at 2. By the potential, the molecule splits at another bond first at 6 of 24 random bonds, so it may have easier ways to react.", "r²SCAN+rVV10": 0.05, "r²SCAN": 0.04, "rev-vdW-DF2": 0.07, "PBE0-D3(BJ)": 0.04}, {"member": "H₂S", "note": "Of the 5 bonds studied, the molecule falls apart with no barrier once it's put there at 1. M and X stay bonded. The path's own end is only 0.19 eV under its top, so the way on to the products' lowest form may pass higher.", "r²SCAN+rVV10": 0.32, "r²SCAN": 0.31, "rev-vdW-DF2": 0.33, "PBE0-D3(BJ)": 0.31}, {"member": "HCl", "note": "Of the 6 bonds studied, the molecule falls apart with no barrier once it's put there at 5 and splits at another bond first at 1. By the potential, the molecule splits at another bond first at 4 of 24 random bonds, so it may have easier ways to react."}, {"member": "HBr", "note": "Of the 6 bonds studied, the molecule falls apart with no barrier once it's put there at 5."}], "agreement": {"margin": 0.1, "all methods": {"on_each_member's_sign": {"agree": 4, "disagree": 0, "too_close_to_tell": 2}, "on_each_pair's_order": {"agree": 11, "disagree": 0, "too_close_to_tell": 4}}, "r²SCAN against r²SCAN+rVV10": {"on_each_member's_sign": {"agree": 4, "disagree": 0, "too_close_to_tell": 2}, "on_each_pair's_order": {"agree": 11, "disagree": 0, "too_close_to_tell": 4}, "mean_difference": 0.00167, "mean_absolute_difference_as_percent_of_the_mean_size": 3.9, "mean_absolute_difference_in_changes_between_members_as_percent_of_their_mean_size": 5.5}, "rev-vdW-DF2 against r²SCAN+rVV10": {"on_each_member's_sign": {"agree": 4, "disagree": 0, "too_close_to_tell": 2}, "on_each_pair's_order": {"agree": 11, "disagree": 0, "too_close_to_tell": 4}, "mean_difference": -0.0233, "mean_absolute_difference_as_percent_of_the_mean_size": 11.2, "mean_absolute_difference_in_changes_between_members_as_percent_of_their_mean_size": 16.2}, "PBE0-D3(BJ) against r²SCAN+rVV10": {"on_each_member's_sign": {"agree": 4, "disagree": 0, "too_close_to_tell": 2}, "on_each_pair's_order": {"agree": 11, "disagree": 0, "too_close_to_tell": 4}, "mean_difference": 0.00833, "mean_absolute_difference_as_percent_of_the_mean_size": 5.0, "mean_absolute_difference_in_changes_between_members_as_percent_of_their_mean_size": 6.3}}}, {"quantity": "the lowest energy of reaction, in eV", "methods_and_checks": ["Plane-wave PAW DFT in VASP 6.6.1, at Γ, in periodic amorphous cells with no surface, which a learned potential quenched or annealed and DFT relaxed. The learned potential PET-MAD searched the bonds, and r²SCAN+rVV10 repeated a few. The other methods are single points at its structures. A molecule H–Y splits across a bond M–X, to give M–Y and X–H. It reacts, with no second one to help it, and energies have no zero-point term. A top is a path's highest saddle, and its barrier counts from the lowest minimum found before it, inside the film. A lowest value is among the few bonds that DFT repeated, and a typical one is a mean over about three near the potential's median. Energies over the free gas include the strain of making room in a cell of fixed volume, which a surface would spare, and which can outweigh the bonds' own energies in a dense film or for a large molecule. At a metal, Y usually ends among several cations, of which M is only one and needn't be the nearest, so a film's different bonds can give much the same products. In a silicate X may have no second Si, so that the reaction there cuts no bridge between two Si. These reactions missed our thin check against measurements: the lowest energies of reaction were about 1.1 eV (530%) too low, the measured ones lay between our lowest and typical ones, and one of three orders was wrong. In small molecules all four functionals put such tops about 0.2 eV (15%) under CCSD(T)'s, so their agreement doesn't bound the error. A typical value is also unsure by about 0.2 eV (11 to 27%), from the choice of bonds. In films with a metal, a harder search moved values by up to 0.4 eV (about half their size), and a large molecule's typical ones by far more."], "members": [{"member": "H₂", "note": "With the gas taken from the path's start, the film relaxes to a form 0.32 eV over its first, so energies over the bare film may be too high by as much, and the barrier off by as much.", "r²SCAN+rVV10": 0.41, "r²SCAN": 0.54, "rev-vdW-DF2": 0.49, "PBE0-D3(BJ)": 0.26}, {"member": "NH₃", "note": "M and X stay bonded.", "r²SCAN+rVV10": -0.24, "r²SCAN": 0.03, "rev-vdW-DF2": 0.27, "PBE0-D3(BJ)": -0.45}, {"member": "H₂O", "note": "M and X stay bonded. With the gas taken from the path's start, the film relaxes to a form 0.33 eV over its first, so energies over the bare film may be too high by as much, and the barrier off by as much.", "r²SCAN+rVV10": -1.0, "r²SCAN": -0.78, "rev-vdW-DF2": -0.57, "PBE0-D3(BJ)": -1.01}, {"member": "CH₃OH", "note": "M and X stay bonded.", "r²SCAN+rVV10": -0.11, "r²SCAN": 0.37, "rev-vdW-DF2": 0.42, "PBE0-D3(BJ)": -0.22}, {"member": "HF", "note": "M and X stay bonded.", "r²SCAN+rVV10": -1.59, "r²SCAN": -1.38, "rev-vdW-DF2": -1.37, "PBE0-D3(BJ)": -1.41}, {"member": "H₂S", "note": "M and X stay bonded.", "r²SCAN+rVV10": 0.09, "r²SCAN": 0.51, "rev-vdW-DF2": 0.32, "PBE0-D3(BJ)": -0.2}, {"member": "HCl", "note": "M and X stay bonded.", "r²SCAN+rVV10": -0.48, "r²SCAN": -0.11, "rev-vdW-DF2": -0.31, "PBE0-D3(BJ)": -0.59}, {"member": "HBr", "note": "M and X stay bonded.", "r²SCAN+rVV10": -0.29, "r²SCAN": 0.12, "rev-vdW-DF2": 0.08, "PBE0-D3(BJ)": -0.59}], "agreement": {"margin": 0.1, "all methods": {"on_each_member's_sign": {"agree": 4, "disagree": 4}, "on_each_pair's_order": {"agree": 22, "disagree": 0, "too_close_to_tell": 6}}, "r²SCAN against r²SCAN+rVV10": {"on_each_member's_sign": {"agree": 4, "disagree": 2, "too_close_to_tell": 2}, "on_each_pair's_order": {"agree": 26, "disagree": 0, "too_close_to_tell": 2}, "mean_difference": 0.314, "mean_absolute_difference_as_percent_of_the_mean_size": 59.6, "mean_absolute_difference_in_changes_between_members_as_percent_of_their_mean_size": 20.2}, "rev-vdW-DF2 against r²SCAN+rVV10": {"on_each_member's_sign": {"agree": 4, "disagree": 2, "too_close_to_tell": 2}, "on_each_pair's_order": {"agree": 24, "disagree": 0, "too_close_to_tell": 4}, "mean_difference": 0.318, "mean_absolute_difference_as_percent_of_the_mean_size": 60.3, "mean_absolute_difference_in_changes_between_members_as_percent_of_their_mean_size": 27.3}, "PBE0-D3(BJ) against r²SCAN+rVV10": {"on_each_member's_sign": {"agree": 7, "disagree": 0, "too_close_to_tell": 1}, "on_each_pair's_order": {"agree": 25, "disagree": 0, "too_close_to_tell": 3}, "mean_difference": -0.125, "mean_absolute_difference_as_percent_of_the_mean_size": 32.3, "mean_absolute_difference_in_changes_between_members_as_percent_of_their_mean_size": 24.7}}}, {"quantity": "a typical top over the free gas, in eV", "methods_and_checks": ["Plane-wave PAW DFT in VASP 6.6.1, at Γ, in periodic amorphous cells with no surface, which a learned potential quenched or annealed and DFT relaxed. The learned potential PET-MAD searched the bonds, and r²SCAN+rVV10 repeated a few. The other methods are single points at its structures. A molecule H–Y splits across a bond M–X, to give M–Y and X–H. It reacts, with no second one to help it, and energies have no zero-point term. A top is a path's highest saddle, and its barrier counts from the lowest minimum found before it, inside the film. A lowest value is among the few bonds that DFT repeated, and a typical one is a mean over about three near the potential's median. Energies over the free gas include the strain of making room in a cell of fixed volume, which a surface would spare, and which can outweigh the bonds' own energies in a dense film or for a large molecule. At a metal, Y usually ends among several cations, of which M is only one and needn't be the nearest, so a film's different bonds can give much the same products. In a silicate X may have no second Si, so that the reaction there cuts no bridge between two Si. These reactions missed our thin check against measurements: the lowest energies of reaction were about 1.1 eV (530%) too low, the measured ones lay between our lowest and typical ones, and one of three orders was wrong. In small molecules all four functionals put such tops about 0.2 eV (15%) under CCSD(T)'s, so their agreement doesn't bound the error. A typical value is also unsure by about 0.2 eV (11 to 27%), from the choice of bonds. In films with a metal, a harder search moved values by up to 0.4 eV (about half their size), and a large molecule's typical ones by far more."], "members": [{"member": "H₂", "note": "It's over 3 bonds. The potential found a path of this reaction's own at only 13 of 24 random bonds. M and X stay bonded at 2 of them. A doubt at one of them: The path's own end is only 0.04 eV under its top, so the way on to the products' lowest form may pass higher. A doubt at one of them: The path's own end is only 0.01 eV under its top, so the way on to the products' lowest form may pass higher.", "r²SCAN+rVV10": 2.72, "r²SCAN": 2.85, "rev-vdW-DF2": 2.75, "PBE0-D3(BJ)": 2.54}, {"member": "NH₃", "note": "It's over 3 bonds. M and X stay bonded at 3 of them. A doubt at one of them: The path's own end is only 0.03 eV under its top, so the way on to the products' lowest form may pass higher.", "r²SCAN+rVV10": 2.41, "r²SCAN": 2.72, "rev-vdW-DF2": 2.67, "PBE0-D3(BJ)": 2.26}, {"member": "H₂O", "note": "It's over 3 bonds. The potential found a path of this reaction's own at only 15 of 24 random bonds. M and X stay bonded at 2 of them. A doubt at one of them: With the gas taken from the path's start, the film relaxes to a form 0.18 eV over its first, so energies over the bare film may be too high by as much, and the barrier off by as much. A doubt at one of them: The path's own end is only 0.01 eV under its top, so the way on to the products' lowest form may pass higher.", "r²SCAN+rVV10": 1.93, "r²SCAN": 2.17, "rev-vdW-DF2": 2.26, "PBE0-D3(BJ)": 1.91}, {"member": "CH₃OH", "note": "It's over 2 bonds. The potential found a path of this reaction's own at only 13 of 24 random bonds. Of the 3 typical bonds studied, the molecule splits at another bond first at 1. M and X stay bonded at 1 of them. A doubt at one of them: With the gas taken from the path's start, the film relaxes to a form 0.18 eV over its first, so energies over the bare film may be too high by as much, and the barrier off by as much. A doubt at one of them: With the gas taken from the path's start, the film relaxes to a form 0.43 eV over its first, so energies over the bare film may be too high by as much, and the barrier off by as much. The path's stretches weren't all joined by saddles' own descents, so it may have a further hump.", "r²SCAN+rVV10": 4.63, "r²SCAN": 5.17, "rev-vdW-DF2": 4.69, "PBE0-D3(BJ)": 4.6}, {"member": "HF", "note": "Of the 3 typical bonds studied, the molecule splits at another bond first at 2 and falls apart with no barrier once it's put there at 1."}, {"member": "H₂S", "note": "It's over 2 bonds. The potential found a path of this reaction's own at only 15 of 24 random bonds. Of the 3 typical bonds studied, the molecule falls apart with no barrier once it's put there at 1. M and X stay bonded at 2 of them. A doubt at one of them: With the gas taken from the path's start, the film relaxes to a form 0.14 eV over its first, so energies over the bare film may be too high by as much, and the barrier off by as much.", "r²SCAN+rVV10": 4.32, "r²SCAN": 4.74, "rev-vdW-DF2": 4.39, "PBE0-D3(BJ)": 3.94}, {"member": "HCl", "note": "Of the 3 typical bonds studied, the molecule falls apart with no barrier once it's put there at 3."}, {"member": "HBr", "note": "Of the 3 typical bonds studied, the molecule falls apart with no barrier once it's put there at 2."}], "agreement": {"margin": 0.1, "all methods": {"on_each_member's_sign": {"agree": 5, "disagree": 0}, "on_each_pair's_order": {"agree": 9, "disagree": 0, "too_close_to_tell": 1}}, "r²SCAN against r²SCAN+rVV10": {"on_each_member's_sign": {"agree": 5, "disagree": 0}, "on_each_pair's_order": {"agree": 10, "disagree": 0}, "mean_difference": 0.328, "mean_absolute_difference_as_percent_of_the_mean_size": 10.2, "mean_absolute_difference_in_changes_between_members_as_percent_of_their_mean_size": 13.7}, "rev-vdW-DF2 against r²SCAN+rVV10": {"on_each_member's_sign": {"agree": 5, "disagree": 0}, "on_each_pair's_order": {"agree": 9, "disagree": 0, "too_close_to_tell": 1}, "mean_difference": 0.15, "mean_absolute_difference_as_percent_of_the_mean_size": 4.7, "mean_absolute_difference_in_changes_between_members_as_percent_of_their_mean_size": 10.9}, "PBE0-D3(BJ) against r²SCAN+rVV10": {"on_each_member's_sign": {"agree": 5, "disagree": 0}, "on_each_pair's_order": {"agree": 10, "disagree": 0}, "mean_difference": -0.152, "mean_absolute_difference_as_percent_of_the_mean_size": 4.7, "mean_absolute_difference_in_changes_between_members_as_percent_of_their_mean_size": 11.9}}}, {"quantity": "a typical energy of reaction, in eV", "methods_and_checks": ["Plane-wave PAW DFT in VASP 6.6.1, at Γ, in periodic amorphous cells with no surface, which a learned potential quenched or annealed and DFT relaxed. The learned potential PET-MAD searched the bonds, and r²SCAN+rVV10 repeated a few. The other methods are single points at its structures. A molecule H–Y splits across a bond M–X, to give M–Y and X–H. It reacts, with no second one to help it, and energies have no zero-point term. A top is a path's highest saddle, and its barrier counts from the lowest minimum found before it, inside the film. A lowest value is among the few bonds that DFT repeated, and a typical one is a mean over about three near the potential's median. Energies over the free gas include the strain of making room in a cell of fixed volume, which a surface would spare, and which can outweigh the bonds' own energies in a dense film or for a large molecule. At a metal, Y usually ends among several cations, of which M is only one and needn't be the nearest, so a film's different bonds can give much the same products. In a silicate X may have no second Si, so that the reaction there cuts no bridge between two Si. These reactions missed our thin check against measurements: the lowest energies of reaction were about 1.1 eV (530%) too low, the measured ones lay between our lowest and typical ones, and one of three orders was wrong. In small molecules all four functionals put such tops about 0.2 eV (15%) under CCSD(T)'s, so their agreement doesn't bound the error. A typical value is also unsure by about 0.2 eV (11 to 27%), from the choice of bonds. In films with a metal, a harder search moved values by up to 0.4 eV (about half their size), and a large molecule's typical ones by far more."], "members": [{"member": "H₂", "note": "It's over 3 bonds. The potential found a path of this reaction's own at only 13 of 24 random bonds. M and X stay bonded at 2 of them.", "r²SCAN+rVV10": 1.79, "r²SCAN": 1.91, "rev-vdW-DF2": 1.85, "PBE0-D3(BJ)": 1.63}, {"member": "NH₃", "note": "It's over 3 bonds. M and X stay bonded at 3 of them.", "r²SCAN+rVV10": 1.98, "r²SCAN": 2.29, "rev-vdW-DF2": 2.28, "PBE0-D3(BJ)": 1.81}, {"member": "H₂O", "note": "It's over 3 bonds. The potential found a path of this reaction's own at only 15 of 24 random bonds. M and X stay bonded at 2 of them. A doubt at one of them: With the gas taken from the path's start, the film relaxes to a form 0.18 eV over its first, so energies over the bare film may be too high by as much, and the barrier off by as much.", "r²SCAN+rVV10": 0.52, "r²SCAN": 0.78, "rev-vdW-DF2": 0.73, "PBE0-D3(BJ)": 0.56}, {"member": "CH₃OH", "note": "It's over 3 bonds. The potential found a path of this reaction's own at only 13 of 24 random bonds. M and X stay bonded at 1 of them. A doubt at one of them: With the gas taken from the path's start, the film relaxes to a form 0.18 eV over its first, so energies over the bare film may be too high by as much, and the barrier off by as much. A doubt at one of them: With the gas taken from the path's start, the film relaxes to a form 0.43 eV over its first, so energies over the bare film may be too high by as much, and the barrier off by as much.", "r²SCAN+rVV10": 3.16, "r²SCAN": 3.69, "rev-vdW-DF2": 3.39, "PBE0-D3(BJ)": 3.09}, {"member": "HF", "note": "It's over 3 bonds. The potential found a path of this reaction's own at only 4 of 24 random bonds. M and X stay bonded at 3 of them.", "r²SCAN+rVV10": -0.17, "r²SCAN": 0.02, "rev-vdW-DF2": 0.12, "PBE0-D3(BJ)": -0.02}, {"member": "H₂S", "note": "It's over 3 bonds. The potential found a path of this reaction's own at only 15 of 24 random bonds. M and X stay bonded at 3 of them. A doubt at one of them: With the gas taken from the path's start, the film relaxes to a form 0.90 eV over its first, so energies over the bare film may be too high by as much. A doubt at one of them: With the gas taken from the path's start, the film relaxes to a form 0.14 eV over its first, so energies over the bare film may be too high by as much, and the barrier off by as much.", "r²SCAN+rVV10": 3.22, "r²SCAN": 3.65, "rev-vdW-DF2": 3.34, "PBE0-D3(BJ)": 2.82}, {"member": "HCl", "note": "It's over 3 bonds. The potential found a path of this reaction's own at only 10 of 24 random bonds. M and X stay bonded at 2 of them.", "r²SCAN+rVV10": 2.62, "r²SCAN": 2.96, "rev-vdW-DF2": 2.88, "PBE0-D3(BJ)": 2.37}, {"member": "HBr", "note": "It's over 3 bonds. The potential found a path of this reaction's own at only 6 of 24 random bonds. M and X stay bonded at 2 of them.", "r²SCAN+rVV10": 2.45, "r²SCAN": 2.86, "rev-vdW-DF2": 2.7, "PBE0-D3(BJ)": 2.09}], "agreement": {"margin": 0.1, "all methods": {"on_each_member's_sign": {"agree": 7, "disagree": 1}, "on_each_pair's_order": {"agree": 26, "disagree": 0, "too_close_to_tell": 2}}, "r²SCAN against r²SCAN+rVV10": {"on_each_member's_sign": {"agree": 7, "disagree": 0, "too_close_to_tell": 1}, "on_each_pair's_order": {"agree": 26, "disagree": 0, "too_close_to_tell": 2}, "mean_difference": 0.324, "mean_absolute_difference_as_percent_of_the_mean_size": 16.3, "mean_absolute_difference_in_changes_between_members_as_percent_of_their_mean_size": 11.4}, "rev-vdW-DF2 against r²SCAN+rVV10": {"on_each_member's_sign": {"agree": 7, "disagree": 1}, "on_each_pair's_order": {"agree": 27, "disagree": 0, "too_close_to_tell": 1}, "mean_difference": 0.215, "mean_absolute_difference_as_percent_of_the_mean_size": 10.8, "mean_absolute_difference_in_changes_between_members_as_percent_of_their_mean_size": 6.8}, "PBE0-D3(BJ) against r²SCAN+rVV10": {"on_each_member's_sign": {"agree": 7, "disagree": 0, "too_close_to_tell": 1}, "on_each_pair's_order": {"agree": 27, "disagree": 0, "too_close_to_tell": 1}, "mean_difference": -0.153, "mean_absolute_difference_as_percent_of_the_mean_size": 10.1, "mean_absolute_difference_in_changes_between_members_as_percent_of_their_mean_size": 16.0}}}]}